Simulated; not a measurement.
{"formula": "CsCu2I3", "space_group": "Cmcm", "property": "an insulator's quasiparticle gap, as photoemission measures it", "method": {"name": "G₀W₀, starting from the crystal as relaxed in r²SCAN+rVV10", "program": "dft", "settings": {"start": "r²SCAN"}, "as_run": ["G₀W₀ from r²SCAN, by the DFT code, on the structure that r²SCAN+rVV10 relaxed in the DFT code, with the screening's full dependence on frequency and without spin–orbit coupling or phonons."], "by_quantity": ["band gap, least direct gap: G₀W₀ from r²SCAN"], "in_general": "One step of many-body perturbation theory corrects a starting functional's band edges for screened exchange and correlation. Excitons, phonons and spin–orbit coupling, which usually lower absorption edges, are left out. Started from r²SCAN it averaged 0.1 eV above 24 simple solids' measured gaps, and started from HSE06 0.3, scattering by 0.2. Those tests extrapolated the basis, where this calculation takes the DFT code's correction for it, and their errors needn't hold where compact d or f levels form a band edge. The DFT code calculates the quasiparticle levels. Our own scripts extrapolate them in k-points, apply the DFT code's correction for the incomplete basis, interpolate the corrections onto the crystal's denser bands, and for heavy atoms may estimate spin–orbit coupling from its effect in r²SCAN."}, "notes": ["G₀W₀ from r²SCAN, by the DFT code, on the structure that r²SCAN+rVV10 relaxed in the DFT code, with the screening's full dependence on frequency and without spin–orbit coupling or phonons."], "caution": "Some of these results are doubtful; see the notes after them.", "structure": {"cell": {"a": 10.077, "b": 13.066, "c": 6.178}, "sites": [["Cs", "4c", 0, 0.1625, 0.25], ["Cu", "8e", 0.3709, 0, 0], ["I", "4c", 0, 0.63, 0.25], ["I", "8g", 0.2219, 0.8846, 0.25]], "relaxed_in": "r²SCAN+rVV10", "starting_structure": "a measured one from the Crystallography Open Database"}, "values": {"band_gap_by_G₀W₀_from_r²SCAN_in_eV": 3.79, "least_direct_gap_by_G₀W₀_from_r²SCAN_in_eV": 3.79, "excess_of_the_least_direct_gap_over_the_band_gap_by_G₀W₀_from_r²SCAN_in_eV": 0}, "notes_on_the_results": {"notes": ["Band gap by G₀W₀: 3.79 eV, direct, at Γ.", "In r²SCAN without rVV10, G₀W₀'s two edge states lie 2.40 eV apart. With bare exact exchange in place of r²SCAN's exchange and correlation they would lie 11.6 eV apart, so screening takes back 7.8 eV. The quasiparticles' weights Z are 0.74 at the top and 0.82 at the bottom.", "Convergence: 16 k-points, with the screening and the empty bands cut off at 100 eV, give an unconverged 3.25 eV between the final edge states. Extrapolating the mesh, from 9 and 16 points, changes that by +0.02 eV. The DFT code's own correction for the incomplete basis, taken from two further runs on that finer mesh, one without it and one with it and with the program's own choice of bands and screening cutoff, changes those states' separation by +0.53 eV. The numerical error is about ±0.25 eV, mostly from the basis. That error's share from the basis isn't measured for this crystal, but is taken as 40% of the correction, and at least 0.25 eV.", "The compact d levels of Cu converge very slowly with the basis in GW, so where they form a band edge, the gap rests on the DFT code's correction for that basis, and may be off by a few tenths of an eV. Spin–orbit coupling narrows r²SCAN's gap by 0.07 eV, and with its effect on each edge G₀W₀ would give about 3.73 eV."], "on_the_method": {"caveats": ["The compact d levels of Cu converge very slowly with the basis in GW, so where they form a band edge, the gap rests on the DFT code's correction for that basis, and may be off by a few tenths of an eV.", "The numerical error is about ±0.25 eV, mostly from the basis. That error's share from the basis isn't measured for this crystal, but is taken as 40% of the correction, and at least 0.25 eV."], "uncertainty_of_the_calculation": {"band gap": "0.25 eV"}}}, "run_times": {"this_calculation": ["G₀W₀@r²SCAN quasiparticle energies with their ground state, 2 runs (12 atoms, 1,021 bands, 100 eV screening cutoff): 14 s (9 k-points) and 34 s (16 k-points) on 16 vCPUs.", "G₀W₀@r²SCAN quasiparticle energies without the basis correction, with their ground state (12 atoms, 16 k-points, 1,021 bands, 100 eV screening cutoff): 37 s on 16 vCPUs (Intel Xeon).", "G₀W₀@r²SCAN quasiparticle energies with the basis correction, with their ground state (12 atoms, 16 k-points, 614 bands, 100 eV screening cutoff): 34 s on 16 vCPUs (Intel Xeon).", "r²SCAN+rVV10 single point with band energies (12 atoms, 24 k-points, bands at 3 k-points): 11 s on 4 vCPUs (Intel Xeon 6975P-C).", "r²SCAN single point, 2 runs (12 atoms): 17 s (24 k-points) and 27 s (90 k-points) on 4 vCPUs (Intel Xeon).", "r²SCAN single point with band energies, 2 runs (12 atoms, 24 k-points): 17 s (bands at 9 k-points) and 23 s (bands at 33 k-points) on 4 vCPUs (Intel Xeon).", "r²SCAN+SOC single point with band energies (12 atoms, 24 k-points, with a search for the band edges over many further k-points): 3 s on one H100 GPU.", "Together these used 38 vCPU-minutes and 3 s of an H100."]}}